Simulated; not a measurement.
{"formula": "ZnB12O14(OH)10", "space_group": "P2_1/c", "property": "relaxed structure and ground state", "method": {"name": "LAK", "program": "VASP 6.6.1", "in_general": "The crystal is relaxed with density functional theory in VASP, a plane-wave PAW code, using LAK, a meta-GGA functional, with spin. DFT starts from a learned potential's guess (PET-MAD or PET-OMat) where that lies near the starting structure, and from the starting structure too where the guess goes far. A few collinear magnetic orders are tried wherever a moment survives, and the relaxation keeps the starting symmetry unless such an order lowers it. All this is at 0 K, for perfectly ordered crystals, without zero-point energy, spin–orbit coupling, a Hubbard U or long-range dispersion forces. VASP gives the energies, forces and stresses, and our own optimiser moves the atoms and the cell, with the stress corrected for the finite cutoff."}, "structure": {"cell": {"a": 11.569, "b": 8.554, "c": 8.695, "beta": 102.58}, "sites": [["Zn", "2a", 0, 0, 0], ["H", "4e", 0.1813, 0.1177, 0.3531], ["H", "4e", 0.21, 0.642, 0.5073], ["H", "4e", 0.27, 0.5925, 0.0694], ["H", "4e", 0.3222, 0.2268, 0.7011], ["H", "4e", 0.4125, 0.0987, 0.9304], ["B", "4e", 0.021, 0.2481, 0.7526], ["B", "4e", 0.0859, 0.5172, 0.2045], ["B", "4e", 0.1474, 0.2039, 0.5599], ["B", "4e", 0.2828, 0.0377, 0.1411], ["B", "4e", 0.3528, 0.5995, 0.8969], ["B", "4e", 0.4738, 0.597, 0.708], ["O", "4e", 0.0123, 0.0791, 0.7697], ["O", "4e", 0.0516, 0.2121, 0.1036], ["O", "4e", 0.0819, 0.6746, 0.2212], ["O", "4e", 0.1305, 0.201, 0.3847], ["O", "4e", 0.1606, 0.4543, 0.1189], ["O", "4e", 0.187, 0.5364, 0.527], ["O", "4e", 0.2647, 0.2131, 0.1197], ["O", "4e", 0.2756, 0.0015, 0.304], ["O", "4e", 0.333, 0.6516, 0.0375], ["O", "4e", 0.3973, 0, 0.1109], ["O", "4e", 0.4216, 0.1403, 0.829], ["O", "4e", 0.4521, 0.8493, 0.3487]], "relaxed_in": "LAK", "starting_structure": "a measured one from the Crystallography Open Database", "before_relaxation": {"space_group": "P2_1/c", "cell": {"a": 11.562, "b": 8.581, "c": 8.677, "beta": 102.61}, "sites": [["Zn", "2a", 0, 0, 0], ["H", "4e", 0.1726, 0.133, 0.361], ["H", "4e", 0.201, 0.619, 0.493], ["H", "4e", 0.2822, 0.594, 0.0649], ["H", "4e", 0.3103, 0.233, 0.683], ["H", "4e", 0.4172, 0.1012, 0.911], ["B", "4e", 0.0218, 0.2497, 0.7535], ["B", "4e", 0.0848, 0.5156, 0.2047], ["B", "4e", 0.147, 0.2046, 0.5599], ["B", "4e", 0.2821, 0.0395, 0.1416], ["B", "4e", 0.3512, 0.5973, 0.8976], ["B", "4e", 0.4724, 0.596, 0.7087], ["O", "4e", 0.0118, 0.0806, 0.7706], ["O", "4e", 0.0515, 0.2113, 0.1034], ["O", "4e", 0.0814, 0.6727, 0.2213], ["O", "4e", 0.1302, 0.2005, 0.3848], ["O", "4e", 0.1601, 0.4531, 0.1195], ["O", "4e", 0.1858, 0.5353, 0.5293], ["O", "4e", 0.2643, 0.2136, 0.1195], ["O", "4e", 0.2756, 0.0048, 0.3054], ["O", "4e", 0.3314, 0.6498, 0.037], ["O", "4e", 0.3965, 0.0004, 0.111], ["O", "4e", 0.4225, 0.1394, 0.8262], ["O", "4e", 0.4498, 0.8497, 0.3487]]}}, "values": {"volume_Å3_per_atom": 8.93, "density_g_per_cm3": 2.33, "formation_energy_eV_per_atom": -2.048, "band_gap_eV": 6.31, "least_direct_gap_eV": 6.31, "magnetic_order": "none"}, "measured": ["The calculation began from the structure of COD 1562654 (Yang et al., Journal of Solid State Chemistry, 2013, doi:10.1016/j.jssc.2013.02.017)."], "notes_on_the_results": {"notes": ["Relaxed ZnB₁₂O₁₄(OH)₁₀: space group P2_1/c, 94 atoms in the primitive cell, 8.93 Å³ per atom, 2.33 g/cm³", "Neighbours: Zn has 6 O (2 at 2.06 and 4 at 2.15 Å) [ZnO₆ octahedron, angles 83 to 97°]. H1 and H4 have 1 O at 1.00 Å, and face 1 O at 1.60 Å (O–H···O 172 to 176°). H2 has 1 O at 0.97 Å, and faces 1 O at 2.25 Å (O–H···O 155°). H3 and H5 have 1 O at 0.98 Å, and face 1 O at 1.82 to 1.85 Å (O–H···O 171 to 174°). B1, B3 and B4 have 4 O at 1.42 to 1.58 Å. B2, B5 and B6 have 3 O at 1.36 to 1.39 Å. O1 and O2 have 2 B at 1.39 to 1.46 Å (118 to 119° apart) and 1 Zn at 2.06 to 2.15 Å. O3, O5, O8, O10 and O12 have 2 B at 1.36 to 1.47 Å (119 to 122° apart). O4 and O7 have 1 H at 1.00 Å and 2 B at 1.49 to 1.58 Å (B–O–B 126 to 130°). O6 has 1 H at 0.97 Å, 1 B at 1.46 Å and 1 Zn at 2.15 Å (B–O–Zn 127°). O9 and O11 have 1 H at 0.98 Å and 1 B at 1.37 Å.", "The strongest bonds, judged by their lengths, form layers, and the shortest contact between those is H–O at 1.60 Å. Between atoms other than H it is O–O at 2.60 Å.", "DFT ends in this structure both from the starting structure and from a learned potential's guess.", "Formation energy: −2.048 eV per atom, from hcp Zn (space group P6_3/mmc), H₂ molecules, α-rhombohedral B (space group R-3m) and O₂ molecules.", "Magnetism: no moments survive from a start with parallel spins.", "Band gap (LAK): 6.31 eV, direct, at Γ. The valence bands are as high at the zone-boundary point k = (0.5, 0, 0), to within 0.01 eV. Here k is in the reciprocal axes of the conventional cell."]}, "run_times": {"this_calculation": ["The learned potential PET-MAD, first guess at the structure, which DFT may not use (94 atoms): 59 s on 4 vCPUs (AMD EPYC).", "VASP, LAK single point, 2 runs (94 atoms, 8 k-points, spin-polarised, light settings): 20 to 39 min each on 16 vCPUs.", "The learned potential PET-OMat, finite-difference Hessian to precondition DFT's relaxation, 3 runs (94 atoms): 43 to 46 s each on 4 vCPUs (AMD EPYC), summing to 2.2 min.", "VASP, LAK relaxation, 2 runs (94 atoms): 1.7 h (4 k-points, 20 steps) and 3.0 h (8 k-points, 9 steps) on 16 vCPUs.", "VASP, LAK relaxation (94 atoms, 30 k-points, 3 steps): 46 min on 32 vCPUs (AMD EPYC).", "VASP, LAK single point with band energies (94 atoms, 12 k-points, bands at 59 k-points): 76 min on 16 vCPUs (Intel Xeon).", "Together these used 136 vCPU-hours."]}}